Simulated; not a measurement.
{"formula": "RaCl4", "space_group": "C2/m", "property": "spin–orbit splittings at the band edges", "method": {"name": "r²SCAN with spin–orbit coupling", "program": "dft", "known_error": "In our tests on 11 semiconductors with no atom heavier than tellurium, r²SCAN's split-off energies were typically 5% under the measured ones (in Carrier and Wei, arXiv:cond-mat/0403409), while its gaps are usually too narrow, and its spin splittings have had only one test against measurement (Sakano et al., arXiv:1205.3005)."}, "notes": ["The bands, and so the gap, were made self-consistent with spin–orbit coupling, with no atom moved.", "The crystal has an inversion, which with time reversal keeps every level twofold, so no band's spins are split.", "Coordinates of k are in the reciprocal axes of the conventional cell.", "The remaining notes are on the crystal's structure and ground state.", "Nearly all the compounds of Ra from which the hull is built are copies of like elements' compounds, so a missing competing phase is likelier than usual.", "The gap of a halide in r²SCAN+rVV10 is typically 25 to 35% too narrow, by our tests."], "values": {"r²SCAN_gap_without_the_coupling_eV": 2.89, "r²SCAN_gap_with_the_coupling_eV": 2.88, "valence_top_at": "zone-boundary point k = (0.5, 0.5, 0)", "conduction_bottom_at": "near k = (0.81, 0, 0.09)", "valence_spin_splitting_meV": 0, "valence_spin_splitting_coefficient_α_eV_Å": 0, "conduction_spin_splitting_meV": 0, "conduction_spin_splitting_coefficient_α_eV_Å": 0}, "structure": {"cell": {"a": 8.99, "b": 5.302, "c": 6.902, "beta": 122.57}, "sites": [["Ra", "2a", 0, 0, 0], ["Cl", "4i", 0.2553, 0, 0.8125], ["Cl", "4i", 0.426, 0, 0.5767]], "relaxed_in": "r²SCAN+rVV10", "starting_structure": "a guess, made by putting other elements into another crystal's structure, with its cell estimated from like compounds, by learned potentials and a fit to DFT's volumes"}, "ground_state": {"method": "r²SCAN+rVV10", "program": "dft", "energy_above_hull_meV_per_atom": 30, "magnetic_order": "none"}, "notes_on_the_results": {"notes": ["Without the coupling, neither edge is a threefold level that lies clear of the other bands, so no split-off energy is given.", "The remaining notes are on the crystal's structure and ground state.", "The crystal's relaxation began in space group P-1 with 10 atoms in the primitive cell, and ended within 0.03 Å of the higher symmetry of space group C2/m."]}, "run_times": {"this_property": ["r²SCAN single point, 2 runs (5 atoms): 8 s (60 k-points) and 18 s (294 k-points) on 4 vCPUs (Intel Xeon).", "r²SCAN single point with band energies, 4 runs (5 atoms, 60 k-points): from 6 s (bands at 15 k-points) to 14 s (bands at 116 k-points) on 4 vCPUs (Intel Xeon), summing to 38 s.", "r²SCAN+SOC single point with band energies (5 atoms, 60 k-points, with a search for the band edges over many further k-points): 86 s on 16 vCPUs (Intel Xeon).", "Together these used 27 vCPU-minutes."]}}